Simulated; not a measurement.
{"formula": "Y6P2Te3Se", "space_group": "C2/m", "property": "electric field gradients and quadrupole couplings", "method": {"name": "r²SCAN+rVV10", "program": "dft", "known_error": "In our tests on 74 crystals, 83 quadrupole couplings of various elements lay typically 10% from the measured ones, and within 25% four times in five, though small ones can be far off."}, "notes": ["The gradients are for atoms at rest. Vzz is the tensor's principal value of largest size. A site's number counts its element's sites in the structure's order.", "Spin–orbit coupling is left out, which can move the gradients at and beside Te. In our tests it moved some heavy elements' by next to nothing, and Bi's in Bi₂Se₃ by over half."], "caution": "Some of these results are doubtful; see the notes after them.", "values": {"sites": {"Y1": {"Vzz_1e21_V_per_m2": 3.62, "asymmetry": 0.08}, "Y2": {"Vzz_1e21_V_per_m2": 0.8, "asymmetry": 0.63}, "Y3": {"Vzz_1e21_V_per_m2": -3.21, "asymmetry": 0.19}, "P": {"Vzz_1e21_V_per_m2": 0.28, "asymmetry": 0.98}, "Te1": {"Vzz_1e21_V_per_m2": 4.82, "asymmetry": 0.14}, "Te2": {"Vzz_1e21_V_per_m2": 4.72, "asymmetry": 0.01}, "Se": {"Vzz_1e21_V_per_m2": -1.22, "asymmetry": 0.88}}}, "structure": {"cell": {"a": 18.402, "b": 4.127, "c": 8.48, "beta": 105.18}, "sites": [["Y", "4i", 0.1654, 0, 0.6156], ["Y", "4i", 0.1766, 0, 0.0614], ["Y", "4i", 0.4863, 0, 0.258], ["P", "4i", 0.3325, 0, 0.1658], ["Te", "2a", 0, 0, 0], ["Te", "4i", 0.3373, 0, 0.666], ["Se", "2c", 0, 0, 0.5]], "relaxed_in": "r²SCAN+rVV10", "starting_structure": "a calculated one from the Alexandria database"}, "ground_state": {"method": "r²SCAN+rVV10", "program": "dft", "energy_above_hull_meV_per_atom": 8, "magnetic_order": "none"}, "notes_on_the_results": {"notes": ["By Löwdin's projections, P's p orbital along the axis of Vzz holds 1.36 electrons, and the two across it 1.35 each on average. These counts move charge from anions to cations, so they compare only between sites with like neighbours, and to about 0.03 electron. In our tests an imbalance of under 0.2 electron followed the gradient poorly.", "At Y1, Y2, Y3, Te1, Te2 and Se, a coarser mesh of k-points may change the gradient by up to a quarter, or by 0.04 × 10²¹ V/m² where it is small.", "Where the asymmetry is near 1, Vzz's sign and axis say little."]}, "run_times": {"this_property": ["r²SCAN+rVV10 single point with electric field gradients, 2 runs (12 atoms): 17 s (288 k-points) and 26 s (648 k-points) on 16 vCPUs (AMD EPYC).", "r²SCAN+rVV10 single point (12 atoms, 288 k-points): 18 s on 16 vCPUs (AMD EPYC).", "Together these used 16 vCPU-minutes."]}}